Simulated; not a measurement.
{"formula": "RbCeHgSe3", "space_group": "Cmcm", "property": "orbital make-up of the electronic states", "method": {"name": "r²SCAN+rVV10, with Löwdin's projections of the states", "program": "our DFT code", "known_error": "In our tests on 61 crystals, our DFT code and VASP agreed within 0.05 eV on a centre and 1 point on a share nine times in ten, but another choice of orbitals often changes a share by 10 to 60% of itself, and typically moves a centre by 0.1 eV, or by 0.3 for an early metal's d and 0.7 for a metal's p."}, "notes": ["Our DFT code projects the states on free atoms' orbitals, made orthogonal by Löwdin's method, and our own script averages over energy, so counts and shares are approximate.", "A shell's centre is the mean energy of the middle 80% of its filled states, over all its element's atoms, and its marks are the means around their 10% and 90% points. Its count includes its share of the bonds, so a formally empty shell has one too.", "Energies are from the valence-band top, and states are counted down to −12 eV, or −17 for Rb 4p, Ce 5d, Hg 5d and Se 4p. A shell may have gaps between its marks, so its centre is a mean and needn't be a level. Weight in a distant band can pull a mark far out, and the centre too.", "The shares of the highest filled and the lowest empty state are means over any states that are degenerate with them. Those within 0.3 eV can differ, since a flatter band nearby can outweigh that state.", "The d shell of Ce is wide enough to take in part of the neighbours' states, so its weight in the filled states can be too high.", "The remaining notes are on the crystal's structure and ground state.", "r²SCAN leaves the 4f electron of trivalent Ce at the Fermi level, which can make an insulator a metal. A partly filled 4f shell has several states in r²SCAN, and a calculation can end in one that is up to 0.1 eV per atom above the lowest.", "Beside the open 4f shell of trivalent Ce, Eu or Yb, the gap in r²SCAN+rVV10 usually opens at the 4f levels, and was 4 to 8 times too narrow in our tests on five oxides.", "r²SCAN+rVV10 can choose the wrong magnetic order, or give one to a crystal that really has none."], "caution": "Some of these results are doubtful; see the notes after them.", "values": {"filled_shells": {"Rb 4p": {"electrons_per_atom": 6.0, "centre_eV": -11.66, "lower_mark_eV": -11.8, "upper_mark_eV": -11.6}, "Ce 5d": {"electrons_per_atom": 1.8, "centre_eV": null, "lower_mark_eV": null, "upper_mark_eV": -2.3}, "Ce 4f": {"electrons_per_atom": 1.3, "centre_eV": -0.26, "lower_mark_eV": -2.0, "upper_mark_eV": 0.0}, "Hg 5d": {"electrons_per_atom": 9.9, "centre_eV": -7.81, "lower_mark_eV": -8.0, "upper_mark_eV": -7.0}, "Se 4p": {"electrons_per_atom": 4.8, "centre_eV": -2.72, "lower_mark_eV": -4.9, "upper_mark_eV": -1.7}}, "shares_within_0.3_eV_of_the_valence_band_top_percent": {"Ce 4f": 99}, "shares_within_0.3_eV_of_the_conduction_band_bottom_percent": {"Se 4p": 31, "Ce 5d": 3, "Ce 4f": 3, "the rest": 63}, "shares_of_the_highest_filled_state_percent": {"Ce 4f": 100}, "shares_of_the_lowest_empty_state_percent": {"Se 4p": 27, "Ce 5d": 3, "the rest": 69}}, "structure": {"cell": {"a": 4.37, "b": 14.964, "c": 11.31}, "sites": [["Rb", "4c", 0, 0.2542, 0.25], ["Ce", "4a", 0, 0, 0], ["Hg", "4c", 0, 0.5437, 0.25], ["Se", "4c", 0, 0.9314, 0.25], ["Se", "8f", 0, 0.3681, 0.5513]], "relaxed_in": "r²SCAN+rVV10", "starting_structure": "a calculated one, made by putting other elements into a structure from the Materials Project or the Crystallography Open Database and relaxing it with the learned potential PET-OMat"}, "ground_state": {"method": "r²SCAN+rVV10", "program": "our DFT code", "energy_above_hull_meV_per_atom": 0, "magnetic_order": "antiferromagnetic", "kind_of_order_is_decided_in_this_method": false}, "notes_on_the_results": {"notes": ["Part of Ce 5d lies far down, among the s bands, which pull its lower mark down to −12.1 eV, and can pull its centre too, which comes out at −4.04 eV, so neither is given as a value.", "The highest energy at which Rb 4p holds most of the states is −11.53 eV, and the next band begins 3.50 eV above that.", "The rest of the states lies in shells that aren't named, such as most elements' outer s, or in no orbital, as between the atoms. At the conduction-band bottom it is so large that the named shells are a poor description. Most metals' empty p shells aren't projected on, so their neighbours' counts and shares take in part of that weight.", "These states are calculated without spin–orbit coupling, which would split Ce 4f, Hg 5d, Rb 4p and Se 4p.", "The remaining notes are on the crystal's structure and ground state.", "The magnetic order is undecided, since the lowest states are too close to rank with confidence."]}, "run_times": {"this_property": ["Our DFT code, r²SCAN+rVV10 single point with density of states (12 atoms, 147 k-points, 845-point k-mesh for the density of states, spin-polarised): 3.0 min on 16 vCPUs (AMD EPYC)."]}}